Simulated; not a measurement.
{"property": "formation energy and charge levels of a defect in a 2D semiconductor or insulator", "host": "monolayer MoSSe (Janus 2H)", "formula": "MoSSe", "defect": "an adatom of Pd on the S face", "symbol": "Pd_ad", "series": ["Adatoms on the S face, in monolayer MoSSe, with what is put in changing", "Monolayers with Pd as an adatom, with the host changing"], "method": "Plane-wave PAW DFT in our DFT code, on a free-standing monolayer that repeats only in its plane, with no symmetry and no vibrations. r²SCAN+rVV10 made 87 rough relaxations in a cell of 48 sites at one k-point, from different sites, remade bonds, random moves and net spins, and from the lowest neutral shapes among 120 relaxations in a learned potential. The search had no starts from the learned potential PET-MAD. In 3,051 other cases its starts gave a neutral form over 0.1 eV (4% of a typical gap) below the other first starts' in 1.0%, and such a form of another defect in 2.4%. That test covered only neutral states. r²SCAN+rVV10 relaxed the lowest few at each charge in the main cell of 108 sites at Γ, and HSE06, which has no dispersion here, relaxed the lowest few of those, and each charge's shape at the next. r²SCAN+rVV10 also tried HSE06's lowest. rev-vdW-DF2 relaxed only r²SCAN+rVV10's lowest, or failing that HSE06's. Each of these three functionals has its own lattice, which is held. Forces were brought under 0.025 eV/Å. The charges from −2 to +2 were tried. The screened hybrid is a single point on HSE06's structure. It is r²SCAN with a share of exact exchange that follows the sheet's calculated screening, from 6% at short range to 100% at long range. Spin–orbit coupling is only in the values that name it, which are single points with any moment along the normal. Each listed charge's lowest state in the main cell was tested by our DFT code's search for lower electronic states. A charged cell is corrected to a lone defect by our own form of the dielectric-slab correction (after Komsa and others, Phys. Rev. X 4, 031044), with r²SCAN+rVV10's static polarisabilities and the far atoms' potentials.", "lab_check_and_known_error": "This kind missed its lab check for levels, sites and ionisation energies, and passed it for the type of doping. The levels were measured by tunnelling in Mo and W dichalcogenides on substrates, while these sheets are free, and are themselves uncertain by 0.1 to 0.35 eV. With spin–orbit shifts added, HSE06's one-electron levels missed 21 measured depths by 0.30 eV on average (14% of the gap, against a mark of 10%), mostly by being shallower, and ordered 87% of clearly different pairs rightly. Its charge transition levels missed 12 by 0.29 eV (15%), the screened hybrid's by 0.27 (14%), and both ordered only 55% rightly. HSE06 had the measured type of doping in 24 of 26 cases, and the site, shape or spin in 10 of 14, some of them measured on thicker crystals, and two hosts' ionisation energies missed by 3% on average. Before doubtful measurements were set aside those were 25 of 29, 10 of 15 and, for three hosts, 6%. No formation energy was checked against a measurement. In r²SCAN+rVV10, and mostly in Mo and W dichalcogenides, a cell about twice as large moved formation energies and levels by 0.02 eV on average (under 1% of the mean energy or gap), though a shallow carrier's can move by 0.2. In that functional VASP repeated 49 formation energies to 0.02 eV on average (0.7% of their mean size), and 99 levels to under 0.01 eV (0.3% of the gap). In 59 cases from across this kind, a search with three times the starts found an HSE06 state that was over 0.1 eV lower (4% of a typical gap) at 10 of 195 charges, by up to 0.85 eV, though at none in a Mo or W dichalcogenide.", "definitions": "A defect counts as named while its guests stay near their sites and no other atom leaves its own by most of a bond. Other defects of the same atoms, such as swaps, weren't searched in full. Charge transition levels are thermodynamic, between the lowest shapes and spins found at each charge, and include the weakly screened energy of charging a sheet in vacuum. Of the band gaps, only the screened hybrid's and G₀W₀'s have that energy too, so a level just beyond another method's edge (a negative depth) can be inside a free sheet's gap. The screened hybrid's depths can be a few tenths of an eV too large, as its gap is mostly wider than G₀W₀'s and lacks spin–orbit coupling. A substrate or a dielectric would narrow the gap, and make donors and acceptors shallower. A carrier spreads over the cell if its mean weight on the outer half of the atoms is over 60% of that on all. A charge that is only such a carrier isn't counted, and a method that doesn't hold a charge has no value for its levels. A defect that is positive at mid-gap acts as a donor, and one that is negative as an acceptor, while a neutral one may still be a deep trap. There two charges are given where a level lies within 0.1 eV, and a neutral defect's spread carrier counts as given up. The screening length is 2π times the in-plane polarisability. One-electron levels are Kohn–Sham eigenvalues above that method's valence band, aligned by the far atoms with no charge correction. They're among the ten bands on either side of the last filled one, less those that spread over the cell. Without spin or spin–orbit coupling each holds two electrons. HSE06's solid reservoirs have r²SCAN+rVV10's cells, which are scaled to its own minimum unless they hold layers, chains or molecules. In a limit that is rich in one of the host's elements, the monolayer sets the other's, and no further compound is considered. A method in which the monolayer is unstable against its elements has no such limits. Heights count from the bent sheet, and nearest atoms are in Å from the defect's middle, with z along the normal. Moments are Hirshfeld's. A small v is a vacancy.", "notes": ["HSE06 suits metals poorly, so its formation energies that rest on metallic Pd are less sure, though the levels don't rest on that. In HSE06, r²SCAN+rVV10 and rev-vdW-DF2 that metal has a cohesion of about 3.0, 4.4 and 4.0 eV an atom.", "In HSE06 the level to the charge +2 lies well inside the valence band, and isn't listed.", "At the charge -1, r²SCAN+rVV10 didn't hold a further electron at the defect.", "At the charge -2, r²SCAN+rVV10 didn't hold a further electron at the defect.", "In HSE06 the charge +1 is stable over less than 0.15 eV, which is within the method's error."], "host_values": {"vacuum": "Energies count from the mean of the two faces' vacuum levels. In HSE06 that of the S face, at positive z, lies 0.78 eV above the Se face's.", "lattice_constants_Å": {"HSE06": [3.215], "r²SCAN+rVV10": [3.237], "rev-vdW-DF2": [3.236]}, "bonds_in_HSE06_Å": {"Mo–S": [2.4], "Mo–Se": [2.5]}, "band_gap_eV": {"HSE06": 2.1, "screened hybrid": 2.59, "r²SCAN+rVV10": 1.67, "rev-vdW-DF2": 1.61, "r²SCAN+rVV10 with spin–orbit coupling": 1.6, "G₀W₀ from r²SCAN, on HSE06's structure": 2.33}, "valence_band_from_the_vacuum_eV": {"HSE06": -6.07, "screened hybrid": -6.33, "r²SCAN+rVV10": -5.88, "rev-vdW-DF2": -5.86, "r²SCAN+rVV10 with spin–orbit coupling": -5.82}, "static_screening_length_in_r²SCAN+rVV10_Å": 46.3, "formation_energy_eV_per_formula_unit": {"HSE06": -2.58, "r²SCAN+rVV10": -2.38, "rev-vdW-DF2": -2.23}}, "formation_energy_when_neutral_eV": {"from fcc Pd": {"HSE06": 1.22, "r²SCAN+rVV10": 1.67, "rev-vdW-DF2": 1.57}}, "energy_released_as_the_free_neutral_atom_joins_the_sheet_eV": {"HSE06": 1.73, "r²SCAN+rVV10": 2.76, "rev-vdW-DF2": 2.45}, "charge_with_the_Fermi_level_at_mid_gap": {"HSE06": "0", "screened hybrid": "0", "r²SCAN+rVV10": "0", "rev-vdW-DF2": "0"}, "charges_stable_within_the_gap": {"HSE06": [1, 0], "screened hybrid": [1, 0]}, "charge_transition_levels": [{"transition": "(+1/0)", "from_the_vacuum_eV": {"HSE06": -5.96, "screened hybrid": -6.01, "r²SCAN+rVV10": -5.98, "rev-vdW-DF2": -6.04, "r²SCAN+rVV10 with spin–orbit coupling": -5.97}, "above_the_valence_band_eV": {"HSE06": 0.1, "screened hybrid": 0.33, "r²SCAN+rVV10": -0.1, "rev-vdW-DF2": -0.18, "r²SCAN+rVV10 with spin–orbit coupling": -0.16}, "below_the_conduction_band_eV": {"HSE06": 2.0, "screened hybrid": 2.26, "r²SCAN+rVV10": 1.77, "rev-vdW-DF2": 1.79, "r²SCAN+rVV10 with spin–orbit coupling": 1.75}}], "agreement_of_the_methods": "HSE06, r²SCAN+rVV10 and rev-vdW-DF2 agree on the sign of the formation energy from the elements, and span 0.45 eV, or 27% of the largest. HSE06, screened hybrid, r²SCAN+rVV10 and rev-vdW-DF2 agree on its charge at mid-gap. From the vacuum, the 4 functionals' (+1/0) levels span 0.08 eV, or 4% of HSE06's gap.", "states": [{"charge": 1, "method": "HSE06", "net_spin_μB": 1, "structure": "One Pd lies 1.36 Å beyond the sheet's outer plane of atoms, in line with a site of Mo along the normal, with 3 S at 2.39 Å and 1 Mo at 2.79 Å.", "largest_moments_μB": ["Pd 0.39", "S 0.07", "S 0.06", "S 0.06", "Mo 0.06", "Mo 0.06", "Mo 0.06"], "Bader_charges_e": ["Pd +0.29"], "one_electron_levels_in_the_gap_eV": {"HSE06": ["0.67: down, empty, 35% on Mo, 31% on Pd, 28% on S, 6% on Se"], "r²SCAN+rVV10 with spin–orbit coupling": ["0.16: empty"]}, "charge_correction_eV": 0.83, "nearest_atoms": ["Pd 0.00 0.00 3.02", "S 0.00 1.96 1.66", "S 1.70 -0.99 1.67", "S -1.71 -0.99 1.67", "Mo 0.00 0.00 0.23"]}, {"charge": 0, "method": "HSE06", "net_spin_μB": 0, "structure": "One Pd lies 1.31 Å beyond the sheet's outer plane of atoms, in line with a site of Mo along the normal, with 3 S at 2.35 Å and 1 Mo at 2.77 Å.", "Bader_charges_e": ["Pd +0.15"], "one_electron_levels_in_the_gap_eV": {"HSE06": ["0.10 (×2): filled, 42% on Mo, 30% on Pd, 19% on S, 9% on Se", "0.22: filled, 40% on Mo, 29% on S, 25% on Pd, 6% on Se"], "r²SCAN+rVV10 with spin–orbit coupling": ["0.08 (×4): filled", "0.21 (×2): filled"]}, "nearest_atoms": ["Pd 0.00 0.00 2.97", "S 1.70 -0.98 1.69", "S -1.70 -0.98 1.69", "S 0.00 1.97 1.69", "Mo 0.00 0.00 0.20"]}], "lowest_neutral_shapes_of_the_search": [{"method": "r²SCAN+rVV10, roughly, in the small cell", "above_the_lowest_eV": 0.0, "net_spin_μB": 0, "structure": "One Pd lies 1.27 Å beyond the sheet's outer plane of atoms, in line with a site of Mo along the normal, with 3 S at 2.33 Å and 1 Mo at 2.75 Å."}, {"method": "r²SCAN+rVV10, roughly, in the small cell", "above_the_lowest_eV": 0.41, "net_spin_μB": 0, "structure": "One Pd lies 1.35 Å beyond the sheet's outer plane of atoms, in a hollow, with 3 S at 2.34 Å and 3 Mo at 3.42 Å."}, {"method": "r²SCAN+rVV10, roughly, in the small cell", "above_the_lowest_eV": 0.73, "net_spin_μB": 0, "structure": "One Pd lies 2.13 Å beyond the sheet's outer plane of atoms, in line with a site of S along the normal, with 1 S at 2.13 Å."}], "run_times": ["r²SCAN+rVV10 single point in our DFT code (48 atoms): 18 s on 4 vCPUs (AMD EPYC).", "r²SCAN+rVV10 rough relaxations of the search, up to eight in turn, in our DFT code, 17 runs (49 atoms): 118 to 3,000 s each on 4 vCPUs (AMD EPYC 9755).", "relaxations with a learned potential, and not DFT (49 atoms): 3 s on one shared H100.", "r²SCAN+rVV10 single point in our DFT code, 5 runs (108 to 109 atoms): 32 to 171 s each on 16 vCPUs (AMD EPYC, AMD EPYC 9755).", "r²SCAN+rVV10 relaxation in our DFT code, 13 runs (109 atoms): 103 to 396 s each on 16 vCPUs (AMD EPYC 9755).", "HSE06 single point in our DFT code (108 atoms): 18 s on one H200.", "HSE06 relaxation in our DFT code, 3 runs (109 atoms): 15 to 21 s each on one H100.", "HSE06 search for a lower electronic state in our DFT code, 3 runs (109 atoms): 41 to 95 s each on one H100.", "r²SCAN+rVV10 search for a lower electronic state in our DFT code, 3 runs (109 atoms): 376 to 935 s each on 16 vCPUs (AMD EPYC 9755).", "screened hybrid single point in our DFT code (108 atoms): 24 s on one H200.", "screened hybrid single point with a search for a lower electronic state in our DFT code, 3 runs (109 atoms): 41 to 90 s each on one H100.", "rev-vdW-DF2 single point in our DFT code (108 atoms): 30 s on 16 vCPUs (AMD EPYC).", "rev-vdW-DF2 relaxation with a search for a lower electronic state in our DFT code, 3 runs (109 atoms): 95 to 365 s each on 16 vCPUs (AMD EPYC 9755, Intel Xeon 6975P-C).", "r²SCAN+rVV10 spin–orbit single point in our DFT code (108 atoms): 14 s on one H200.", "r²SCAN+rVV10 spin–orbit single point with a search for a lower electronic state in our DFT code, 3 runs (109 atoms): 18 to 36 s each on one H100."]}